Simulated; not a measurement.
{"material": "amorphous SiO₂/largely crystalline HfO₂ with an oxide layer of 75% Sm and 25% Rb", "family": "dipole layers between amorphous silica and largely crystalline hafnia", "design": {"dopant": "Rb", "codopant": "Sm", "share": 75}, "added_cations_1e14_per_cm2": {"Rb": 1.81, "Sm": 5.44}, "method": "Learned potentials made this structure. NEP89 quenched the two films, and PET-MAD relaxed them, and then, with every mass set to 25 u, melted the middle of the stack at 5000 K, held it at 3200 K for 4.5 ps, cooled it to 1400 K in 9 ps and then to 100 K, and relaxed it. r²SCAN in our DFT code at 500 eV (PAW, Γ point, dipole correction) then relaxed it for up to 12 steps, towards 0.12 eV/Å. Atoms tagged 0 stayed where the potentials put them, and those tagged 2 moved as one body. The undoped stacks' and crystalline oxides' values were calculated beforehand in our DFT code, with the same PAW files. A threshold shift is the vacuum step of a blank, which is the same stack with a layer of HfO₂, less this stack's. The learned potential is poor for open 4f shells, so it melted Y in place of Sm, and only the DFT relaxation tells the two apart. There Sm is trivalent, with its 4f electrons held in the core, so their levels are left out of the gap.", "check_against_measurements": "This method missed its check: for six elements, differences between mean shifts were 0.32 V off, where 0.25 was allowed and predicting no change gives 0.44. That supports a large change's direction, and not its size. The other quantities are unchecked. No measured shift was compared for Rb. No measured shift was compared for Sm.", "limits": "There is no silicon channel, gate metal or fixed charge, and the layer was put at the interface by hand. The potentials have no explicit long-range electrostatics. PET-MAD's energies favour large dipoles more than r²SCAN's do, so it probably exaggerates differences between layers. The slab's free faces can set its gap. The melt's height is fixed by an assumed volume for each oxide, which the added thickness mostly repeats.", "note": "This is one small glass. Its step scatters from glass to glass by 0.6 to 1.2 V, depending on the layer, so only the mean of many is a prediction. A state's shares are as our DFT code divides it among the atoms, and another division would give other shares.", "caution": "Some of these results are doubtful; see the notes after them.", "zero_of_the_shifts": "The blank only adds HfO₂ to HfO₂, which should shift nothing, yet its vacuum step lies 0.26 ± 0.05 V from that of the stack with no layer, for an unknown cause. So the zero of these shifts is unsure by about that much, and those from the blank were mostly more negative than the measured ones.", "threshold_shift_of_all_cells_V": {"mean": -0.799, "standard_error": 0.088, "cells": 126, "mean_from_the_stack_with_no_layer": -0.53}, "r2SCAN": {"vacuum_step_hafnia_less_silica_eV": -1.389, "slab_gap_eV": 3.784, "highest_filled_state_shares": {"O": 0.95, "Si": 0.0, "Hf": 0.05, "Sm": 0.0, "Rb": 0.0}, "lowest_empty_state_shares": {"O": 0.4, "Si": 0.0, "Hf": 0.59, "Sm": 0.0, "Rb": 0.0}, "threshold_shift_V": 0.383, "largest_force_left_eV_per_angstrom": 0.071, "dopants": {"Rb": {"effective_coordination_number": 6.16, "oxygen_bond_angstrom": 2.845, "share_of_its_oxygens_on_Si": 0.69, "share_of_its_oxygens_on_Hf": 0.38}, "Sm": {"effective_coordination_number": 5.26, "oxygen_bond_angstrom": 2.313, "share_of_its_oxygens_on_Si": 0.54, "share_of_its_oxygens_on_Hf": 0.58}}, "Si_O_Si_bridges": 41, "oxygens_on_one_Si": 14, "O_O_bonds": 0}, "structure_from_the_learned_potentials": {"cell_angstrom": [10.5, 10.5, 29.0], "elements": "O Si O Si O O O O O O Si O Si O O O O Si O Si O O O Si O O Si O O O O Si Si Si O O Si O Si O O O O O O O Si Si Si O Si O Si Si O Si O O O O Si O Si Si O O O O O O Si O O Hf O O Hf Hf Hf Hf O Hf O O Hf O Hf Hf Hf Hf O Hf O O O Hf O O Hf Hf O O O O O O O O O O O Hf Hf O O O O O Hf O Hf Hf O Hf Hf O O O Hf O O O O O O O Hf O O O O O O O O Sm Sm Sm O O O O O O O Rb O Rb Sm O Sm Sm", "tags": "011100111010010010100100011001100000111000110001110100000111101111111011211212222112122221111221122112222122121211212221211211122221121111121211111111111111111111", "positions_angstrom": [[3.092, 1.121, 7.539], [9.844, 1.194, 13.109], [5.568, 5.862, 9.397], [5.74, 9.046, 10.682], [2.183, 6.984, 5.748], [3.866, 6.94, 7.789], [1.732, 2.197, 9.589], [10.406, 7.69, 10.432], [3.239, 0.745, 11.703], [9.058, 6.115, 8.457], [2.839, 9.983, 10.789], [5.565, 9.463, 7.381], [1.804, 0.98, 8.505], [0.403, 5.208, 10.024], [3.583, 2.873, 5.725], [0.832, 9.074, 6.387], [6.601, 2.182, 12.86], [8.568, 6.41, 6.947], [1.924, 10.19, 9.461], [7.041, 9.083, 7.943], [3.903, 4.361, 8.022], [10.303, 8.26, 13.164], [1.005, 6.893, 8.06], [4.42, 4.039, 6.508], [9.868, 6.897, 6.058], [5.571, 7.619, 11.446], [7.188, 0.992, 11.869], [9.535, 0.22, 5.379], [8.294, 2.97, 8.008], [0.58, 1.247, 11.99], [6.205, 10.191, 11.757], [8.001, 0.454, 5.911], [0.483, 0.132, 6.113], [3.167, 1.306, 5.934], [6.786, 10.088, 5.173], [8.024, 4.979, 6.324], [5.973, 8.201, 16.595], [9.8, 5.124, 12.545], [0.63, 5.152, 11.626], [7.524, 7.674, 7.189], [7.779, 2.079, 5.733], [0.487, 0.898, 7.56], [6.886, 8.957, 9.538], [1.456, 6.429, 12.147], [7.997, 10.326, 7.44], [5.934, 3.531, 6.715], [3.774, 6.914, 6.144], [8.256, 2.842, 9.635], [0.699, 2.399, 10.804], [1.988, 8.912, 11.693], [7.532, 3.424, 6.656], [5.734, 5.175, 12.152], [3.947, 5.738, 8.895], [5.308, 9.598, 5.784], [4.627, 8.132, 5.433], [0.841, 7.464, 6.536], [4.285, 0.281, 5.367], [7.447, 1.568, 10.354], [8.567, 0.36, 12.54], [9.778, 2.574, 10.148], [1.224, 1.285, 15.318], [4.343, 5.45, 5.68], [10.426, 6.546, 9.244], [5.177, 6.08, 10.968], [7.751, 4.163, 10.33], [6.326, 6.787, 17.47], [5.303, 9.357, 17.586], [3.503, 5.874, 10.475], [9.437, 6.139, 15.802], [1.712, 0.873, 5.302], [0.718, 7.894, 11.896], [1.363, 3.643, 11.732], [3.588, 2.985, 21.82], [5.958, 3.07, 14.808], [7.404, 8.632, 15.903], [8.788, 8.232, 23.774], [0.918, 8.769, 18.526], [10.085, 2.98, 23.403], [2.174, 8.233, 22.302], [4.837, 2.981, 23.404], [6.308, 9.981, 22.012], [1.044, 2.836, 18.55], [1.159, 1.38, 16.906], [8.837, 6.48, 21.817], [8.672, 9.778, 19.75], [8.788, 1.234, 23.774], [10.085, 6.48, 23.402], [10.086, 9.98, 23.403], [7.422, 1.231, 22.299], [1.011, 6.026, 16.821], [4.2, 3.652, 14.173], [8.566, 2.999, 19.628], [4.913, 7.594, 15.517], [8.837, 9.98, 21.817], [3.539, 8.234, 23.778], [7.676, 5.208, 16.7], [10.137, 8.361, 20.127], [3.538, 4.738, 23.778], [2.172, 4.734, 22.303], [6.465, 6.416, 19.461], [5.558, 1.535, 15.85], [0.729, 4.731, 23.825], [3.538, 1.234, 23.777], [8.788, 4.733, 23.775], [1.06, 6.483, 22.014], [10.425, 0.49, 14.538], [8.838, 2.981, 21.816], [5.982, 8.23, 23.822], [4.673, 1.053, 19.262], [6.31, 2.98, 22.014], [0.407, 4.13, 17.047], [4.836, 9.98, 23.404], [3.221, 6.284, 19.499], [7.416, 8.251, 20.146], [5.981, 1.231, 23.825], [2.706, 0.732, 14.896], [1.059, 2.981, 22.015], [1.06, 9.983, 22.014], [7.423, 4.731, 22.299], [3.14, 2.938, 17.894], [2.172, 1.232, 22.303], [9.749, 6.209, 19.908], [9.964, 1.752, 18.999], [7.422, 8.232, 22.299], [4.119, 9.55, 19.509], [0.963, 6.63, 18.858], [7.693, 1.131, 20.144], [3.588, 9.982, 21.819], [4.836, 6.48, 23.403], [6.308, 6.481, 22.012], [3.588, 6.484, 21.818], [2.41, 4.561, 20.155], [2.187, 1.79, 20.064], [0.73, 8.231, 23.826], [10.233, 4.248, 19.699], [8.504, 6.307, 18.434], [3.897, 2.911, 19.727], [7.605, 4.847, 20.279], [2.457, 8.268, 20.127], [0.73, 1.23, 23.827], [5.766, 4.564, 16.17], [5.981, 4.73, 23.825], [4.851, 7.648, 19.656], [3.01, 6.108, 17.479], [7.856, 4.176, 14.841], [3.783, 0.978, 17.01], [3.954, 5.633, 15.552], [7.723, 4.261, 12.388], [4.922, 5.003, 19.51], [1.232, 2.706, 14.528], [4.24, 9.377, 10.202], [1.759, 5.599, 15.058], [7.892, 3.617, 17.818], [9.664, 9.72, 18.058], [9.317, 2.673, 13.345], [8.192, 1.017, 16.618], [2.666, 9.842, 18.188], [4.189, 9.22, 13.63], [2.874, 2.32, 13.118], [0.716, 8.088, 16.62], [9.514, 8.288, 15.214], [10.239, 4.299, 14.63]]}, "structure_after_r2SCAN": {"cell_angstrom": [10.5, 10.5, 29.0], "elements": "O Si O Si O O O O O O Si O Si O O O O Si O Si O O O Si O O Si O O O O Si Si Si O O Si O Si O O O O O O O Si Si Si O Si O Si Si O Si O O O O Si O Si Si O O O O O O Si O O Hf O O Hf Hf Hf Hf O Hf O O Hf O Hf Hf Hf Hf O Hf O O O Hf O O Hf Hf O O O O O O O O O O O Hf Hf O O O O O Hf O Hf Hf O Hf Hf O O O Hf O O O O O O O Hf O O O O O O O O Sm Sm Sm O O O O O O O Rb O Rb Sm O Sm Sm", "tags": "011100111010010010100100011001100000111000110001110100000111101111111011211212222112122221111221122112222122121211212221211211122221121111121211111111111111111111", "positions_angstrom": [[3.092, 1.121, 7.539], [9.761, 0.994, 12.962], [5.531, 5.842, 9.454], [5.689, 8.96, 10.61], [2.183, 6.984, 5.748], [3.866, 6.94, 7.789], [1.689, 2.171, 9.601], [10.374, 7.61, 10.427], [3.278, 0.551, 11.563], [9.058, 6.115, 8.457], [2.826, 9.806, 10.669], [5.565, 9.463, 7.381], [1.804, 0.98, 8.505], [0.415, 5.139, 9.955], [3.583, 2.873, 5.725], [0.832, 9.074, 6.387], [6.526, 2.031, 12.787], [8.568, 6.41, 6.947], [1.897, 10.132, 9.382], [7.041, 9.083, 7.943], [3.903, 4.361, 8.022], [10.295, 8.181, 13.124], [1.005, 6.893, 8.06], [4.42, 4.039, 6.508], [9.868, 6.897, 6.058], [5.546, 7.581, 11.46], [7.119, 0.881, 11.771], [9.535, 0.22, 5.379], [8.294, 2.97, 8.008], [0.524, 1.08, 11.869], [6.082, 10.137, 11.659], [8.001, 0.454, 5.911], [0.483, 0.132, 6.113], [3.167, 1.306, 5.934], [6.786, 10.088, 5.173], [8.024, 4.979, 6.324], [5.858, 7.966, 16.569], [9.668, 5.058, 12.413], [0.538, 5.068, 11.565], [7.524, 7.674, 7.189], [7.779, 2.079, 5.733], [0.487, 0.898, 7.56], [6.89, 8.895, 9.526], [1.389, 6.303, 12.136], [7.997, 10.326, 7.44], [5.934, 3.531, 6.715], [3.774, 6.914, 6.144], [8.175, 2.786, 9.61], [0.602, 2.32, 10.78], [1.998, 8.753, 11.602], [7.532, 3.424, 6.656], [5.468, 5.154, 12.212], [3.947, 5.738, 8.895], [5.308, 9.598, 5.784], [4.627, 8.132, 5.433], [0.841, 7.464, 6.536], [4.285, 0.281, 5.367], [7.388, 1.48, 10.271], [8.483, 0.175, 12.386], [9.694, 2.563, 10.142], [1.13, 0.998, 15.187], [4.343, 5.45, 5.68], [10.433, 6.503, 9.224], [5.043, 6.081, 10.996], [7.57, 4.083, 10.257], [6.171, 6.507, 17.376], [5.181, 9.073, 17.604], [3.413, 5.914, 10.434], [9.346, 5.905, 15.781], [1.712, 0.873, 5.302], [0.703, 7.789, 11.874], [1.229, 3.549, 11.741], [3.362, 2.603, 21.68], [5.941, 2.767, 14.799], [7.272, 8.432, 15.906], [8.563, 7.849, 23.634], [0.78, 8.44, 18.438], [9.86, 2.598, 23.262], [1.948, 7.85, 22.161], [4.612, 2.598, 23.264], [6.083, 9.598, 21.872], [0.89, 2.496, 18.454], [1.023, 1.034, 16.775], [8.612, 6.098, 21.676], [8.473, 9.396, 19.591], [8.563, 0.851, 23.634], [9.86, 6.098, 23.262], [9.861, 9.597, 23.263], [7.197, 0.848, 22.158], [0.954, 5.716, 16.721], [4.231, 3.391, 14.126], [8.395, 2.63, 19.502], [4.795, 7.474, 15.449], [8.612, 9.597, 21.677], [3.314, 7.851, 23.637], [7.603, 4.915, 16.645], [9.947, 8.016, 20.011], [3.313, 4.355, 23.638], [1.947, 4.352, 22.162], [6.261, 6.052, 19.36], [5.532, 1.166, 15.722], [0.504, 4.349, 23.684], [3.313, 0.852, 23.637], [8.563, 4.35, 23.635], [0.835, 6.1, 21.873], [10.303, 0.288, 14.394], [8.614, 2.599, 21.676], [5.756, 7.848, 23.682], [4.505, 0.716, 19.248], [6.085, 2.598, 21.873], [0.305, 3.834, 16.961], [4.611, 9.598, 23.263], [3.031, 5.925, 19.407], [7.21, 7.894, 20.016], [5.756, 0.848, 23.685], [2.583, 0.414, 14.743], [0.834, 2.599, 21.875], [0.834, 9.6, 21.874], [7.198, 4.348, 22.159], [2.998, 2.6, 17.799], [1.947, 0.85, 22.162], [9.612, 5.856, 19.812], [9.795, 1.4, 18.842], [7.197, 7.849, 22.159], [3.95, 9.204, 19.461], [0.805, 6.288, 18.753], [7.517, 0.753, 20.001], [3.362, 9.6, 21.678], [4.611, 6.098, 23.262], [6.084, 6.098, 21.872], [3.363, 6.101, 21.678], [2.196, 4.187, 20.016], [1.99, 1.427, 19.931], [0.505, 7.849, 23.686], [10.046, 3.894, 19.61], [8.329, 5.956, 18.379], [3.742, 2.57, 19.622], [7.357, 4.432, 20.143], [2.258, 7.9, 20.026], [0.505, 0.848, 23.686], [5.712, 4.248, 16.156], [5.756, 4.347, 23.684], [4.655, 7.284, 19.575], [2.912, 5.78, 17.391], [7.792, 3.898, 14.804], [3.683, 0.607, 16.898], [3.931, 5.424, 15.398], [7.525, 4.224, 12.36], [4.717, 4.637, 19.416], [1.179, 2.44, 14.464], [4.201, 9.179, 10.039], [1.679, 5.314, 14.944], [7.803, 3.265, 17.682], [9.486, 9.306, 17.882], [9.239, 2.481, 13.15], [8.222, 0.777, 16.462], [2.519, 9.493, 18.132], [4.243, 9.123, 13.561], [2.852, 2.133, 12.992], [0.741, 7.778, 16.543], [9.437, 8.132, 15.237], [10.172, 4.072, 14.501]]}, "notes_on_the_results": {"known_limit": "Where our DFT code holds a lanthanide's 4f shell in the core, it uses pslibrary's PAW files with an added f projector. That projector was set by agreement with VASP, so a repeat in VASP isn't wholly independent. "}, "run_times": ["melt and quench of 2 cells with the learned potential PET-MAD, 64 runs (162 atoms): 2,104 to 6,999 s each on 4 vCPUs (AMD EPYC, Intel Xeon).", "r²SCAN relaxation in our DFT code, 127 runs (162 atoms): 196 to 1,359 s each on 16 vCPUs (AMD EPYC, Intel Xeon).", "HSE06 single point in our DFT code, 4 runs (162 atoms): 490 to 1,117 s each on 16 vCPUs (AMD EPYC, Intel Xeon)."]}